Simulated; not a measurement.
{"formula": "K2In2GeO6", "space_group": "C2/m", "property": "spin–orbit splittings at the band edges", "method": {"name": "r²SCAN with spin–orbit coupling", "program": "dft", "known_error": "In our tests on 11 semiconductors with no atom heavier than tellurium, r²SCAN's split-off energies were typically 5% under the measured ones (in Carrier and Wei, arXiv:cond-mat/0403409), while its gaps are usually too narrow, and its spin splittings have had only one test against measurement (Sakano et al., arXiv:1205.3005)."}, "notes": ["The bands, and so the gap, were made self-consistent with spin–orbit coupling, with no atom moved.", "The crystal has an inversion, which with time reversal keeps every level twofold, so no band's spins are split.", "Coordinates of k are in the reciprocal axes of the conventional cell.", "The remaining notes are on the crystal's structure and ground state.", "The gap in r²SCAN is typically 20 to 30% too narrow, by our tests."], "values": {"r²SCAN_gap_without_the_coupling_eV": 2.97, "r²SCAN_gap_with_the_coupling_eV": 2.97, "valence_top_at": "near k = (0.27, 1, −0.23)", "conduction_bottom_at": "Γ", "valence_spin_splitting_meV": 0, "valence_spin_splitting_coefficient_α_eV_Å": 0, "conduction_spin_splitting_meV": 0, "conduction_spin_splitting_coefficient_α_eV_Å": 0}, "structure": {"cell": {"a": 5.472, "b": 9.385, "c": 6.501, "beta": 106.6}, "sites": [["K", "4g", 0, 0.1694, 0], ["In", "4h", 0, 0.3346, 0.5], ["Ge", "2c", 0, 0, 0.5], ["O", "4i", 0.238, 0, 0.3305], ["O", "8j", 0.207, 0.151, 0.6712]], "relaxed_in": "r²SCAN", "starting_structure": "a calculated one from the Alexandria database"}, "ground_state": {"method": "r²SCAN", "program": "dft", "energy_above_hull_meV_per_atom": 65, "magnetic_order": "none"}, "notes_on_the_results": {"notes": ["Without the coupling, neither edge is a threefold level that lies clear of the other bands, so no split-off energy is given."]}, "run_times": {"this_property": ["r²SCAN+SOC single point with band energies (11 atoms, 63 k-points, with a search for the band edges over many further k-points): 23 s on 16 vCPUs (Intel Xeon)."]}}